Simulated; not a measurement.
{"formula": "SrHfTe3", "space_group": "C2/m", "property": "lattice thermal conductivity", "of": {"temperature_K": 300}, "method": {"name": "the phonons' Boltzmann equation with three-phonon, four-phonon and isotope scattering, and wave-like tunnelling between branches, on forces from r²SCAN+rVV10", "program": "The DFT code, phono3py 4.13 and FourPhonon 1.3, with our own scripts for the force constants", "known_error": "In our test of r²SCAN near 300 K on 44 crystals that are bonded in three dimensions, it lay typically 13% above single crystals' measured values and 50% above polycrystals', and one in ten was off by a factor of 2."}, "notes": ["The crystal is taken as perfectly ordered, and any mixing of its elements on one kind of site, as in a solid solution, would usually lower the conductivity, and greatly if their masses differ widely.", "The conductivity is a mean over directions, for the perfect lattice as it is at 0 K, whether or not that survives to this temperature.", "The force constants were fitted to the forces in 142 randomly displaced supercells, with Born charges found by perturbation theory with r²SCAN.", "The strongest bonds set the cubic forces' share, which says little of a loosely held atom.", "The carriers' medians are weighted by the heat that each mode carries, and that of the free path needn't be the product of the other two. These medians follow whichever modes still carry the heat, so more scattering can raise them.", "The carriers' speed along a direction is only its part that way, and the figures that name no direction are of the mean.", "Branches are counted from the lowest at each wavevector.", "The phonons' mesh has 990 wavevectors, and a listed mode's share of the heat is that of all its equivalent wavevectors together. The modes nearest Γ also stand for the longer waves that the mesh misses, so their shares, and those of the lowest frequencies, depend on the mesh.", "Tunnelling between branches is in the conductivity, and is left out of the shares of the heat and of the medians.", "An element's sites are numbered in the order in which the structure lists them.", "Wavevectors q are in the reciprocal axes of the conventional cell.", "The values leave out spin–orbit coupling.", "The remaining notes are on the crystal's structure and ground state.", "Without spin–orbit coupling, a narrow gap in r²SCAN+rVV10 of a compound of Sb, Te, Hg or Tl can be too wide as well as too narrow.", "With spin–orbit coupling a gap in r²SCAN+rVV10 is usually too narrow, so it needn't be nearer the real one than the gap without."], "caution": "The crystal's structure or ground state is in some doubt; see the notes after the results.", "values": {"conductivity_W_per_m_K": 1.7, "conductivity_by_axis_W_per_m_K": {"a": 2.2, "b": 1.9, "c": 1.3}, "principal_conductivities_W_per_m_K": [0.97, 1.9, 2.2], "isotopically_pure_conductivity_W_per_m_K": 1.7, "conductivity_in_100_nm_grains_W_per_m_K": 1.2, "conductivity_by_axis_within_one_100_nm_grain_W_per_m_K": {"a": 1.6, "b": 1.3, "c": 0.99}, "frequency_below_which_heat_is_carried_in_100_nm_grains_cm-1": {"50%": 34, "90%": 104}, "percent_of_heat_by_the_lowest_three_branches_in_100_nm_grains": 65, "lattice_thermal_diffusivity_mm2_per_s": 1.5, "isochoric_heat_capacity_MJ_per_m3_K": 1.11, "heat_carriers": {"median_free_path_nm": 25, "median_speed_km_per_s": 1.5, "median_lifetime_ps": 16, "percent_of_heat_capacity_that_carries_half_the_heat": 1.5}, "heat_carriers_along_the_best_direction": {"median_speed_km_per_s": 1.2, "median_lifetime_ps": 15, "percent_of_heat_capacity_that_carries_half_the_heat": 1.2}, "heat_carriers_along_the_worst_direction": {"median_speed_km_per_s": 0.93, "median_lifetime_ps": 20, "percent_of_heat_capacity_that_carries_half_the_heat": 0.63}, "frequency_below_which_heat_is_carried_cm-1": {"50%": 28, "90%": 85}, "percent_of_heat_by_frequency_cm-1": {"0 to 20": 30, "20 to 40": 41, "40 to 60": 13, "60 to 80": 5, "80 to 100": 3, "100 to 120": 3, "over 120": 5}, "percent_of_heat_by_branch": {"1": 24, "2": 24, "3": 27, "4": 3, "5": 2, "6": 3, "7 to 30": 17}, "modes_that_carry_the_most_heat": [{"branch": 3, "at": "q = (1/11, 0, 0)", "equivalent_wavevectors": 2, "frequency_cm-1": 13, "speed_km_per_s": 3.1, "lifetime_ps": 160, "percent_of_heat": 3.4}, {"branch": 3, "at": "q = (0, 1/5, 0)", "equivalent_wavevectors": 2, "frequency_cm-1": 18, "speed_km_per_s": 3.5, "lifetime_ps": 60, "percent_of_heat": 2.3}, {"branch": 3, "at": "q = (1/11, 1/5, −1/9)", "equivalent_wavevectors": 4, "frequency_cm-1": 22, "speed_km_per_s": 3.1, "lifetime_ps": 44, "percent_of_heat": 1.9}, {"branch": 1, "at": "q = (1/11, 0, −1/9)", "equivalent_wavevectors": 2, "frequency_cm-1": 8, "speed_km_per_s": 1.5, "lifetime_ps": 250, "percent_of_heat": 1.4}, {"branch": 2, "at": "q = (1/11, 0, −1/9)", "equivalent_wavevectors": 2, "frequency_cm-1": 8, "speed_km_per_s": 1.6, "lifetime_ps": 200, "percent_of_heat": 1.4}, {"branch": 3, "at": "q = (1/11, 1/5, 0)", "equivalent_wavevectors": 4, "frequency_cm-1": 23, "speed_km_per_s": 3.3, "lifetime_ps": 27, "percent_of_heat": 1.4}, {"branch": 3, "at": "q = (0, 0, 1/9)", "equivalent_wavevectors": 2, "frequency_cm-1": 11, "speed_km_per_s": 2.3, "lifetime_ps": 100, "percent_of_heat": 1.4}, {"branch": 2, "at": "q = (1/11, 1/5, 0)", "equivalent_wavevectors": 4, "frequency_cm-1": 13, "speed_km_per_s": 2.0, "lifetime_ps": 70, "percent_of_heat": 1.3}], "heat_capacity_weighted_anharmonic_linewidth_percent_of_frequency": 2.3, "cubic_forces_at_classical_thermal_displacements_percent_of_harmonic": 20, "four_phonon_percent_of_heat_carrying_phonons_scattering": 6, "tunnelling_percent_of_conductivity": 8}, "structure": {"cell": {"a": 7.534, "b": 12.743, "c": 8.12, "beta": 111.05}, "sites": [["Sr", "2a", 0, 0, 0], ["Sr", "2d", 0, 0.5, 0.5], ["Hf", "4g", 0, 0.3341, 0], ["Te", "4i", 0.2754, 0, 0.7741], ["Te", "8j", 0.2232, 0.3124, 0.7745]], "relaxed_in": "r²SCAN+rVV10", "starting_structure": "a calculated one from the Alexandria database"}, "ground_state": {"method": "r²SCAN+rVV10", "program": "dft", "energy_above_hull_meV_per_atom": 97, "magnetic_order": "none"}, "notes_on_the_results": {"notes": ["The direction of the lowest principal value lies 11° from the normal to a and b.", "The conductivity would be 6% higher without four-phonon scattering, and 1% lower in the relaxation-time approximation.", "Our own correction for the longest sound waves, which phono3py's mesh samples poorly, gives 9% of the conductivity.", "The grains' walls are taken to scatter every phonon. The conductivity in grains includes 0.14 W/(m K) of tunnelling, which was calculated again with the walls' scattering added to the modes' widths. The values by axis within one grain include tunnelling.", "Tunnelling isn't calculated again for the mean values without four-phonon scattering and with one isotope of each element, but is held at 0.13 W/(m K).", "By the fitted force constants, the lowest optical mode at Γ is 44 cm⁻¹, with 64% of its kinetic energy on Te (43% on Te2 and 20% on Te1) and 28% on Sr (23% on Sr1); and the lowest mode of the waves that double the cell, at q = (1/2, 1/2, 1/2), is 15 cm⁻¹, with 54% of its kinetic energy on Te (29% on Te2 and 25% on Te1) and 40% on Sr (21% on Sr1 and 19% on Sr2). Under 40 cm⁻¹ the fit can be off by tens of cm⁻¹, and can hide a weak instability. A mode can be low because its atoms are heavy, so these shares needn't show which atom is held most loosely.", "A separate calculation of its harmonic spectrum, by frozen waves, found no imaginary mode at its own wavevectors.", "The remaining notes are on the crystal's structure and ground state.", "Another structure of this formula, one built by analogy with a form of SrHfS₃, in space group Pnma, lies 22 meV per atom below the crystal."]}, "run_times": {"this_property": ["Drawing of randomly displaced supercells: 2 s on 4 vCPUs (Intel Xeon).", "r²SCAN+rVV10 single point, 146 runs: from 8 s (30 atoms, 2×2×2 k-mesh) to 77 s (50 atoms, 4 k-points) on 16 vCPUs, summing to 66 min.", "r²SCAN DFPT permittivity and Born charges with their ground state (10 atoms, 63 k-points, 216-point k-mesh for the density and further k-points of its own for the field's response): 6.2 min on 16 vCPUs (Intel Xeon).", "phono3py and FourPhonon, phonon Boltzmann transport with three-phonon scattering and randomly sampled four-phonon processes, after a fit of force constants to given forces (10 atoms, 990 three-phonon q-points): 7.1 min on 16 vCPUs (AMD EPYC).", "Together these used 21 vCPU-hours."]}}